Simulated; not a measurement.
{"step": "NiCp(NO)* → Ni(cyclo[CCHCHCHCH])(NO)* + H*", "covered_by": "Ni*, 18 in the cell, or 15.6 a nm²", "abbreviations": {"Cp": "cyclopentadienyl, C5H5"}, "face": "NiSi₂(111)", "about": "Part of a network of reactions for the thermal atomic layer deposition of NiSi2 on itself. The slab was cut from the crystal at rev-vdW-DF2's lattice (a = 5.437 Å), and is 10.9 Å thick, with its lowest 50% of atoms held and Si outermost. In rev-vdW-DF2 it had the lowest surface energy of 18 endings of 9 low-index faces that aren't polar, each in its smallest cell, at chemical potentials midway between those of the film's equilibria with its two neighbouring solids. In rev-vdW-DF2's tests of this slab with Cl, CO and an adatom, a finer k-mesh than the energies' moved an energy of adsorption by up to 0.02 eV (2.5%), a wider cell (where the site was the same) by 0.009 eV (1.1%), and more held layers by 0.01 eV (1.2%), where the percentages are of those energies' mean size.", "method": "Plane-wave PAW DFT in our DFT code. rev-vdW-DF2 made the structures and vibrations, from starts that learned potentials proposed, and r²SCAN+rVV10, optB88-vdW and RPBE are single points on those structures. optB88-vdW is close kin to rev-vdW-DF2, so their agreement shows little. RPBE has no dispersion, so it binds large fragments too weakly, to the slab and to each other. A star marks what is adsorbed. Energies are electronic, with no zero-point energy unless they say so. PET-MAD ran with D3 dispersion. The slab is Ni36Si72, with its lowest 54 atoms held, in a cell of 1.15 nm² by 30 Å, with a dipole correction. Its k-mesh is 2×2 shifted for structures and 3×3 shifted for energies, which are extrapolated from a Gaussian smearing of 0.2 eV. Each energy had a search for lower electronic states. rev-vdW-DF2's also tested for a magnet, and the other methods have spin only where it found one. But r²SCAN+rVV10, which favours magnets, was tried with spin on this layer in any case. In a bond or a structure the slab's atoms are marked (s) and the layer's (l), and z is from the slab's highest atom under the layer alone. Atoms count as bonded within 1.22 times the sum of their covalent radii plus 0.1 Å, and hollows of different stacking aren't told apart. Wavenumbers are with the slab held still, so by the reduced mass the stretch of a bond to one of its atoms is too low, by up to about half where that atom is much the lighter. The layer is held still too, so the stretch of a heavy atom's bond to one of its light atoms can be several times too low. The layer serves as the surface. Its atoms stay near their places in the lowest arrangement found in which all touch the slab, and none of the slab's moves by over about 1.8 Å. Each energy is taken against that layer alone. Whatever the equation names is added to the whole layer. Whether such a layer would form, or last at a process's temperature, isn't tested here. Each reactant and product is at its lowest found, in a cell of its own with the whole layer.", "the_layer_alone_in_rev-vdW-DF2": {"copies_by_their_bonds": {"Ni to 3 Ni and 4 Si": 9, "Ni to 1 Ni and 3 Si": 9}, "contacts_of_bonding_length_between_copies": {"Ni–Ni": 27}, "it_rebuilds_the_face": "It moves atoms of the slab by up to about 1.4 Å."}, "search": "The learned potential PET-MAD began 18 scans and 40 guesses with the bonds half made, and refined the lowest. DFT tried 3 of its lowest paths, and a lower one may exist. Moves between sites are taken to be faster than the step.", "known_errors": ["Against 15 barriers of small molecules on Ru, Rh, Ir and NiAl, derived from measurements (three are those of functionals that match molecular beams, one of them RPBE), the mean absolute error was 0.41 eV (46% of the mean size) in rev-vdW-DF2, 0.50 (55%) in r²SCAN+rVV10, 0.35 (39%) in optB88-vdW and 0.16 (18%) in RPBE. On average rev-vdW-DF2 put the 7 from the gas 0.56 eV (77%) too low, the 5 splittings on the surface 0.29 eV (31%) too low and the 3 recombinations 0.28 eV (22%) too high. In rev-vdW-DF2, 29 differences between them of over 0.2 eV (0.87 on average) were 58% off, and 86% had the right sign. So rev-vdW-DF2 missed our pass mark (0.2 eV and 25%, with differences under 50% off and 85% right in sign). RPBE met it. Trends between faces are barely tested. No measured case had a halogen, a precursor or a large ligand, or was on Mo or a silicide.", "In all 26 whole reactions that were checked against tabulated enthalpies (of metal halides, carbonyls and RuO₄), all four methods put the way from the gaseous precursor to the film too far uphill, by a mean 1.6 to 1.9 eV a molecule (47% to 57% of the mean size). Their spread doesn't show this error, and how it's shared among the steps is unknown.", "That check is of clean faces. Among spectators only two values were checked, water's binding among O on Ru and CO's barrier to burning among O on Rh (with 0.44 of a layer, against the measured 0.5), and the mean absolute error was 0.18 eV (20% of the mean size) in rev-vdW-DF2, 0.33 (37%) in r²SCAN+rVV10, 0.18 (21%) in optB88-vdW and 0.27 (30%) in RPBE. These are too few for a pass.", "A lower arrangement may exist. A fragment that is no step's reactant has seldom had such a start.", "Of 161 random states and tops on covered faces, a search twice as long from another seed found one lower by over 0.1 eV for 29 (18%), by 1.12 eV at most, and only a higher one for 25. It found one for 1 of the 2 that had none.", "In 14 random cases with no spin in the narrower cells, VASP's r²SCAN+rVV10 gave the saddles' heights over their two ends within 0.008 eV of this program's on average (1.0% of their mean size), and 0.04 eV at worst."], "outcome": "The top is a saddle that was converged on DFT's forces, with a negative curvature along its mode. DFT relaxations from its two sides gave the structures before and after it. Those could stop at 0.05 eV/Å, so either may be a shelf and no true minimum.", "top_above_the_reactants_eV": {"covered": {"rev-vdW-DF2": 0.71, "r²SCAN+rVV10": 0.69, "optB88-vdW": 0.74, "RPBE": 0.77, "range": "0.08 eV, 11% of their mean size (0.05 eV without RPBE)"}, "clean": {"rev-vdW-DF2": 1.26, "r²SCAN+rVV10": 1.39, "optB88-vdW": 1.31, "RPBE": 1.41}}, "top_above_the_free_molecule_eV": {"covered": {"rev-vdW-DF2": -1.88, "r²SCAN+rVV10": -2.33, "optB88-vdW": -1.71, "RPBE": -0.09, "range": "2.24 eV, 149% of their mean size (0.62 eV without RPBE)", "signs": "agree"}, "clean": {"rev-vdW-DF2": -0.28, "r²SCAN+rVV10": -0.44, "optB88-vdW": -0.4, "RPBE": 1.22}}, "rise_of_the_top_from_the_clean_face_eV": {"rev-vdW-DF2": -1.6, "r²SCAN+rVV10": -1.89, "optB88-vdW": -1.3, "RPBE": -1.31, "range": "0.59 eV, 39% of their mean size (0.59 eV without RPBE)", "signs": "agree"}, "rates": {"about": "By transition-state theory, at kT/h over the highest in free energy of the top and the two sides, with no tunnelling, diffusion or count of equivalent paths. Where two fragments meet, a constant is per site, and is to be multiplied by both coverages. The adsorbate's atoms vibrate harmonically on a rigid slab, with imaginary modes and those under 50 cm⁻¹ raised to that, which understates the entropy of what is loosely bound. They leave out the layer's own vibrations and the entropy of its arrangements. The products apart have no energy here, so no rise to them is counted.", "°C": [200, 300, 400], "forward": {"rev-vdW-DF2_zero_point_change_to_the_top_eV": -0.13, "rev-vdW-DF2_prefactor_over_the_top_at_300_°C_per_s": "1.0e+13", "log10_rate_constant_per_s": {"rev-vdW-DF2": [6.8, 8.0, 8.8], "r²SCAN+rVV10": [7.0, 8.1, 8.9], "optB88-vdW": [6.5, 7.7, 8.5], "RPBE": [6.1, 7.4, 8.3], "range": [0.9, 0.7, 0.6], "range_without_RPBE": [0.5, 0.4, 0.4]}}, "from_the_gas": {"about": "Of an ideal gas that is trapped at every collision, and then either leaves or takes this step, on 15 sites a nm².", "collisions_per_site_and_s_at_10_Pa": [6500.0, 5900.0, 5500.0], "log10_chance_per_collision": {"rev-vdW-DF2": [0.0, 0.0, 0.0], "r²SCAN+rVV10": [0.0, 0.0, 0.0], "optB88-vdW": [0.0, 0.0, 0.0], "RPBE": [-1.9, -2.2, -2.4], "range": [1.9, 2.2, 2.4], "range_without_RPBE": [0.0, 0.0, 0.0]}}}, "in_rev-vdW-DF2": {"apart": {"NiCp(NO)*": "Ni to 4 Ni and 2 Si; C to 1 Ni (×3); H to 1 Ni; N to 1 Ni", "H*": "H to 1 Ni and 1 Si"}, "along_the_path": {"before": {"eV_against_the_top_on_the_structures_mesh": -0.7, "parting_C2–H3_Å": 1.14, "bonded": "Ni to 4 Ni and 2 Si; C to 1 Ni (×3); H to 1 Ni; N to 1 Ni"}, "top": {"eV_against_the_top_on_the_structures_mesh": 0.0, "parting_C2–H3_Å": 2.02, "bonded": "Ni to 4 Ni and 2 Si; C to 1 Ni (×3); H to 1 Ni; N to 1 Ni"}, "after": {"eV_against_the_top_on_the_structures_mesh": -0.11, "parting_C2–H3_Å": 2.44, "bonded": "Ni to 4 Ni and 1 Si; C to 1 Ni (×3); H to 1 Ni and 1 Si; N to 1 Ni"}}, "at_the_top": {"bonds_to_the_slab_Å": {"Ni1–Ni(l)": [2.35, 2.5, 2.59, 2.61], "Ni1–Si(s)": [2.71, 2.79], "C2–Ni(l)": [1.92], "H3–Ni(l)": [1.48], "C4–Ni(l)": [2.11], "C10–Ni(l)": [2.1], "N12–Ni(l)": [1.83]}, "own_bonds_Å": {"C2–C4": 1.46, "Ni1–C6": 2.08, "C4–C6": 1.45, "Ni1–C8": 2.07, "C6–C8": 1.43, "C2–C10": 1.46, "C8–C10": 1.45, "Ni1–N12": 1.78, "N12–O13": 1.19}, "bader_charge_e": -0.58, "bader_charges_e": {"Ni1": 0.4, "C2": -0.22, "C4": -0.14, "C6": -0.11, "C8": -0.11, "C10": -0.14, "N12": -0.03, "O13": -0.39}, "work_function_eV": {"the_layer_alone": 4.96, "with_it": 4.62}, "wavenumbers_cm-1": "302i 34 79 113 131 163 191 208 228 237 286 292 319 371 443 521 588 591 659 708 781 784 824 857 964 972 1025 1045 1115 1238 1267 1323 1365 1620 1897 3061 3066 3102 3114", "structure_Å": "Ni1 0.00 0.00 1.84; C2 2.72 1.54 1.91; H3 4.26 2.83 2.06; C4 2.68 0.17 2.41; H5 3.59 -0.42 2.54; C6 1.51 0.03 3.26; H7 1.35 -0.79 3.96; C8 0.81 1.27 3.26; H9 0.02 1.55 3.96; C10 1.52 2.20 2.41; H11 1.48 3.29 2.54; N12 -1.39 -0.91 2.47; O13 -1.84 -1.25 3.52; Si(s) 0.27 -2.08 0.00; Si(s) -1.63 1.23 0.06; Ni(l) 0.21 0.10 -0.66; Ni(l) 2.16 -0.86 0.65; Ni(l) 0.37 2.27 0.64; Ni(l) -1.76 -1.06 0.69; Ni(l) 4.01 2.29 0.71"}}, "notes": ["NiCp(NO)* is bound differently on the clean face (Ni to 1 Si; N to 1 Ni and 1 Si; O to 1 Si), so the two faces' values are of unlike states.", "The two faces' tops are bound in unlike ways, so their difference includes a change of path."], "run_times": ["a search for a fragment's layers with the learned potential PET-MAD (135 atoms): 3,081 s on 16 vCPUs (AMD EPYC).", "anneals by molecular dynamics, and relaxations with a learned potential, and not DFT (126 atoms): 50 s on one shared H100.", "relaxations with a learned potential, and not DFT (126 atoms): 1 s on one shared H100.", "rev-vdW-DF2 relaxation of a slab in our DFT code, 3 runs (126 atoms): 132 to 209 s each on 16 vCPUs (AMD EPYC, Intel Xeon).", "rev-vdW-DF2 single point on a slab in our DFT code, with a search for lower electronic states, 4 runs (126 to 139 atoms): 41 to 895 s each on 16 vCPUs (AMD EPYC, Intel Xeon).", "a search for a fragment's poses with the learned potential PET-MAD (139 atoms): 1,895 s on 16 vCPUs (AMD EPYC).", "a search for a step's saddles with the learned potential PET-MAD (139 atoms): 2,009 s on 16 vCPUs (AMD EPYC).", "rev-vdW-DF2 search for a saddle and its ends in our DFT code, with the learned potential PET-MAD choosing the steps (139 atoms): 1,209 s on 16 vCPUs (AMD EPYC).", "r²SCAN+rVV10 single point on a slab in our DFT code, with a search for lower electronic states, 2 runs (126 to 139 atoms): 452 to 766 s each on 16 vCPUs (Intel Xeon).", "optB88-vdW single point on a slab in our DFT code, with a search for lower electronic states, 2 runs (126 to 139 atoms): 110 to 146 s each on 16 vCPUs (Intel Xeon).", "RPBE single point on a slab in our DFT code, with a search for lower electronic states, 2 runs (126 to 139 atoms): 60 to 167 s each on 16 vCPUs (AMD EPYC, Intel Xeon).", "r²SCAN+rVV10 single point on a slab in our DFT code, with a search for lower electronic states, 2 runs (126 to 139 atoms): 660 to 729 s each on 32 vCPUs (AMD EPYC, Intel Xeon).", "rev-vdW-DF2 force constants of an adsorbate by finite differences in our DFT code, 3 runs (139 atoms): 1,191 to 1,814 s each on 16 vCPUs (Intel Xeon)."]}